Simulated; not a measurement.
{"formula": "PbTe", "space_group": "Fm-3m", "property": "orbital make-up of the electronic states", "method": {"name": "r²SCAN+rVV10, with Löwdin's projections of the states", "program": "our DFT code", "known_error": "In our tests on 61 crystals, our DFT code and VASP agreed within 0.05 eV on a centre and 1 point on a share nine times in ten, but another choice of orbitals often changes a share by 10 to 60% of itself, and typically moves a centre by 0.1 eV, or by 0.3 for an early metal's d and 0.7 for a metal's p."}, "notes": ["Our DFT code projects the states on free atoms' orbitals, made orthogonal by Löwdin's method, and our own script averages over energy, so counts and shares are approximate.", "A shell's centre is the mean energy of the middle 80% of its filled states, over all its element's atoms, and its marks are the means around their 10% and 90% points. Its count includes its share of the bonds, so a formally empty shell has one too.", "Energies are from the valence-band top, and states are counted down to −17 eV. A shell may have gaps between its marks, so its centre is a mean and needn't be a level. Weight in a distant band can pull a mark far out, and the centre too.", "The shares of the highest filled and the lowest empty state are means over any states that are degenerate with them. Those within 0.3 eV can differ, since a flatter band nearby can outweigh that state.", "The rest of the states lies in shells that aren't named, such as most elements' outer s, or in no orbital, as between the atoms.", "These states are calculated without spin–orbit coupling, which would split Pb 6p and Te 5p, and could mix or swap the make-up of the band edges.", "The remaining notes are on the crystal's structure and ground state.", "The ground state's two gaps alone don't show whether spin–orbit coupling has inverted the bands.", "Without spin–orbit coupling, the gap in r²SCAN+rVV10 of a compound of Pb, Bi or Po can be far wider than the real one, as it is in PbTe and Bi₂Te₃.", "With spin–orbit coupling a gap in r²SCAN+rVV10 is usually too narrow, unless the bands are inverted, so it needn't be nearer the real one than the gap without."], "caution": "The crystal's structure or ground state is in some doubt; see the notes after the results.", "values": {"filled_shells": {"Pb 6s": {"electrons_per_atom": 1.9, "centre_eV": -7.61, "lower_mark_eV": -10.0, "upper_mark_eV": -2.3}, "Pb 6p": {"electrons_per_atom": 1.8, "centre_eV": null, "lower_mark_eV": null, "upper_mark_eV": -1.2}, "Te 5s": {"electrons_per_atom": 1.8, "centre_eV": -10.68, "lower_mark_eV": -11.7, "upper_mark_eV": -7.4}, "Te 5p": {"electrons_per_atom": 4.4, "centre_eV": -2.03, "lower_mark_eV": -5.1, "upper_mark_eV": -0.6}}, "shares_within_0.3_eV_of_the_valence_band_top_percent": {"Te 5p": 71, "Pb 6s": 20, "Pb 6p": 6, "Te 5s": 1, "the rest": 2}, "shares_within_0.3_eV_of_the_conduction_band_bottom_percent": {"Pb 6p": 72, "Te 5s": 18, "Te 5p": 5, "Pb 6s": 1, "the rest": 4}, "shares_of_the_highest_filled_state_percent": {"Te 5p": 72, "Pb 6s": 26, "the rest": 2}, "shares_of_the_lowest_empty_state_percent": {"Pb 6p": 73, "Te 5s": 22, "the rest": 4}}, "structure": {"cell": {"a": 6.492}, "sites": [["Pb", "4a", 0, 0, 0], ["Te", "4b", 0.5, 0.5, 0.5]], "relaxed_in": "r²SCAN+rVV10", "starting_structure": "a calculated one from the Materials Project"}, "ground_state": {"method": "r²SCAN+rVV10", "program": "our DFT code", "energy_above_hull_meV_per_atom": 0, "magnetic_order": "none"}, "notes_on_the_results": {"notes": ["Part of Pb 6p lies far down, among the s bands, which pull its lower mark down to −10.2 eV, and can pull its centre too, which comes out at −3.31 eV, so neither is given as a value.", "The remaining notes are on the crystal's structure and ground state.", "The crystal's relaxation moved far from the starting structure.", "The crystal's relaxation began in space group Pnma with 8 atoms in the primitive cell, and ended within 0.03 Å of the higher symmetry of space group Fm-3m."]}, "run_times": {"this_property": ["Our DFT code, r²SCAN+rVV10 single point with density of states (2 atoms, 8×8×8 k-mesh, 17×17×17 k-mesh for the density of states): 14 s on 4 vCPUs (Intel Xeon)."]}}